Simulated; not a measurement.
{"formula": "Sr3CaCu4O8", "space_group": "Pmmm", "property": "magnetic ground state among collinear orders", "method": {"name": "r²SCAN", "program": "dft", "known_error": "On insulators without a U in our tests, it told rightly whether a magnet has a net moment or is an antiferromagnet in 124 of 135, missed measured ordered moments by 0.4 μB on average, and gave an order to 9 of 22 that really have none. Its competing phases and elements may have used one too. Put on one zero, their energies agreed within 0.13 meV per atom in nine of ten, but about one magnetic run in fifty ended in another state."}, "notes": ["The moments are spins alone, and a site's is that within a sphere whose radius is about 0.4 of its atom's shortest bond.", "A label such as Cu1 counts that element's sites, in the structure's order."], "caution": "Some of these results are doubtful; see the notes after them.", "values": {"magnetic_order": "antiferromagnetic", "kind_of_order_is_decided_in_this_method": true, "net_moment_μB_per_formula_unit": 0.0, "site_moments_μB": {"Cu1": [0.46, -0.46], "Cu2": [0.46, -0.46]}, "list_of_orders": [{"order": "the ground state's order (spins opposed in all of the Cu1–Cu1 pairs at 3.38 Å, all of the Cu2–Cu2 pairs at 3.80 Å, all of the Cu1–Cu1 pairs at 3.90 Å, all of the Cu2–Cu2 pairs at 3.90 Å and all of the Cu1–Cu1 pairs at 3.92 Å)", "energy_meV_per_magnetic_atom": -34}, {"order": "spins opposed in none of the Cu1–Cu1 pairs at 3.38 Å, all of the Cu2–Cu2 pairs at 3.80 Å, all of the Cu1–Cu1 pairs at 3.90 Å, all of the Cu2–Cu2 pairs at 3.90 Å and all of the Cu1–Cu1 pairs at 3.92 Å", "energy_meV_per_magnetic_atom": -28}, {"order": "spins opposed in none of the Cu1–Cu1 pairs at 3.38 Å, none of the Cu2–Cu2 pairs at 3.80 Å, all of the Cu1–Cu1 pairs at 3.90 Å, all of the Cu2–Cu2 pairs at 3.90 Å and all of the Cu1–Cu1 pairs at 3.92 Å (0.3 μB on Cu)", "energy_meV_per_magnetic_atom": -13.2}, {"order": "no moments", "energy_meV_per_magnetic_atom": 0}]}, "structure": {"cell": {"a": 3.372, "b": 3.901, "c": 15.558}, "sites": [["Sr", "1a", 0, 0, 0], ["Sr", "2q", 0, 0, 0.2527], ["Ca", "1c", 0, 0, 0.5], ["Cu", "2t", 0.5, 0.5, 0.1262], ["Cu", "2t", 0.5, 0.5, 0.3777], ["O", "1f", 0.5, 0.5, 0], ["O", "1h", 0.5, 0.5, 0.5], ["O", "2s", 0.5, 0, 0.1266], ["O", "2s", 0.5, 0, 0.3818], ["O", "2t", 0.5, 0.5, 0.2524]], "relaxed_in": "r²SCAN", "starting_structure": "a calculated one from the Materials Project"}, "ground_state": {"method": "r²SCAN", "program": "dft", "energy_above_hull_meV_per_atom": 17}, "notes_on_the_results": {"notes": ["By their coarse meshes of k-points, the list's energies can be several meV off.", "Spins are opposed in all of the Cu1–Cu1 pairs at 3.37 Å and in all of the Cu2–Cu2 pairs at 3.37 Å. The pairs that O bridges at over 140° are Cu–O–Cu at 3.81 Å (180°) and 3.91 Å (176 to 180°), all opposed.", "This is the lowest state found from 35 collinear starts. The list's distances and energies, per Cu, are from rougher runs with fewer k-points, on the structure relaxed from parallel spins. With the two compared states relaxed and with the full k-points, this state lies 32 meV per Cu below the state without moments. The list leaves out further states, from −13.0 up.", "Without a U, the gap in r²SCAN of a compound with moments on an open d shell can be several times too narrow."]}}